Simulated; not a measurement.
{"formula": "HgH2F3", "space_group": "P2_1/m", "property": "relaxed structure and formation energy", "method": {"name": "r²SCAN+rVV10", "program": "dft", "known_error": "On molecular and organic crystals with hydrogen in our tests, none with a Hubbard U, it put 14 formation energies 0.1 eV per atom below their measured enthalpies, and made volumes 5% too small, on average. Its competing phases and elements may have used any of our builds. Put on one zero, their energies agreed within 0.13 meV per atom in nine of ten, but about one magnetic run in fifty ended in another state."}, "notes": ["The values with spin–orbit coupling rest on a further run, with no atom moved. All the others leave it out.", "The hull is built from a list of measured and predicted phases of these elements, in the same method. Most of those were relaxed by a learned potential and then loosely by DFT, which in a few left the potential's cell as it was.", "The formation energy leaves out zero-point energy, which matters with so much hydrogen.", "A label such as H1 counts that element's sites, in the structure's order.", "The formation energy is relative to solid Hg, H₂ molecules and F₂ molecules.", "Our list of phases has no other structure of this formula, so none was compared."], "caution": "Some of these results are doubtful; see the notes after them.", "structure": {"cell": {"a": 5.558, "b": 3.308, "c": 7.715, "beta": 96.75}, "sites": [["Hg", "2e", 0.1884, 0.25, 0.0559], ["H", "2e", 0.7197, 0.25, 0.2882], ["H", "2e", 0.7669, 0.25, 0.5609], ["F", "2e", 0.5849, 0.25, 0.1336], ["F", "2e", 0.697, 0.25, 0.6713], ["F", "2e", 0.8495, 0.25, 0.3906]], "relaxed_in": "r²SCAN+rVV10", "before_relaxation": {"source": "a calculated one from the Alexandria database", "space_group": "P2_1/m", "cell": {"a": 5.63, "b": 3.69, "c": 7.626, "beta": 96.75}, "sites": [["Hg", "2e", 0.183, 0.25, 0.0537], ["H", "2e", 0.7061, 0.25, 0.2847], ["H", "2e", 0.7602, 0.25, 0.5661], ["F", "2e", 0.5934, 0.25, 0.1295], ["F", "2e", 0.709, 0.25, 0.6892], ["F", "2e", 0.8286, 0.25, 0.4]]}}, "values": {"formation_energy_eV_per_atom": -1.544, "energy_above_hull_meV_per_atom": 34, "cohesive_energy_eV_per_atom": 2.89, "band_gap_eV": 0.0, "states_at_fermi_level_per_eV_per_atom": 0.03, "unenhanced_sommerfeld_coefficient_mJ_per_K2_per_mol_of_atoms": 0.08, "density_g_per_cm3": 6.12, "volume_Å3_per_atom": 11.74, "magnetic_order": "none", "formation_energy_with_spin_orbit_eV_per_atom": -1.538, "band_gap_with_spin_orbit_eV": 0.0, "states_at_fermi_level_with_spin_orbit_per_eV_per_atom": 0.03, "dimensions_of_bonding": 1, "is_polar": false, "nearest_neighbours_Å": {"H–F": 0.98, "Hg–F": 2.22}, "neighbours": {"Hg": "5 F (1 at 2.22, 2 at 2.63 and 2 at 2.69 Å) and 2 Hg at 2.73 Å", "H1": "1 F at 1.01 Å, facing 1 F at 1.33 Å (F–H···F 169°)", "H2": "1 F at 0.98 Å, facing 1 F at 1.44 Å (F–H···F 175°)", "F1": "1 H at 1.33 Å (bonded to another atom) and 3 Hg (1 at 2.22 and 2 at 2.63 Å)", "F2": "1 H at 0.98 Å and 2 Hg at 2.69 Å (Hg–F–Hg 76°)", "F3": "1 H at 1.01 Å"}, "lowest_mixture_of_other_formulas": [{"formula": "HF", "space_group": "Cmc2_1", "share_of_atoms": 0.667, "formation_energy_eV_per_atom": -1.678, "structure_is_from": "our own calculations"}, {"formula": "HgF", "space_group": "I4/mmm", "share_of_atoms": 0.333, "formation_energy_eV_per_atom": -1.377, "structure_is_from": "the Materials Project"}], "energy_above_that_mixture_meV_per_atom": 34}, "notes_on_the_results": {"notes": ["DFT reaches this structure both by itself and after a learned potential has taken the relaxation's first steps. No distortion of lower symmetry was looked for, except any that an order of spins or orbitals brings, so the crystal may be unstable against one.", "The states at the Fermi level are averaged over about 0.1 eV. Its bands overlap so little that this average may be what gives it most of them, so they and the Sommerfeld coefficient are only rough.", "Through its 5 F, Hg shares edges with 4 Hg.", "The strongest bonds, judged by their lengths, form chains and separate HF groups, and the shortest contact between those is H–F at 1.33 Å. Between atoms other than H it is F–F at 2.33 Å.", "No lower state came from starting with parallel spins.", "It has no gap, as the valence and conduction bands overlap, by at least 0.11 eV.", "With spin–orbit coupling it has no gap, as the valence and conduction bands overlap by at least 0.10 eV. Without it there is none, as they overlap by at least 0.11 eV. The two overlaps come from different k-points, so a change in them needn't all be the coupling's.", "Its bands, in r²SCAN+rVV10, touch or overlap only slightly, and that functional can close a real gap."]}, "run_times": {"relaxation_and_ground_state": ["The learned potential PET-MAD, first guess at the structure, which DFT may not use (12 atoms): 12 s on 4 vCPUs (Intel Xeon).", "r²SCAN+rVV10 single point, 3 runs (12 atoms): from 4 s (120 k-points, light settings) to 13 s (60 k-points, spin-polarised) on 4 vCPUs, summing to 24 s.", "r²SCAN+rVV10 single point, 2 runs (12 atoms, 120 k-points, spin-polarised, light settings): 5 to 7 s each on 16 vCPUs (Intel Xeon).", "r²SCAN+rVV10 relaxation, 5 runs (12 atoms): from 6 s (252 k-points, 2 steps) to 20 s (630 k-points, 6 steps) on 16 vCPUs, summing to 51 s.", "r²SCAN+rVV10 single point with band energies, 3 runs (12 atoms, 320 k-points): from 5 s (bands at 438 k-points) to 14 s (bands at 1,447 k-points) on 16 vCPUs, summing to 26 s.", "r²SCAN+rVV10 single point with density of states (12 atoms, 150 k-points, 1,200-point k-mesh for the density of states): 6 s on 16 vCPUs (AMD EPYC).", "r²SCAN+rVV10+SOC single point with density of states (12 atoms, 150 k-points, 1,200-point k-mesh for the density of states): 16 s on 16 vCPUs (AMD EPYC).", "r²SCAN+rVV10+SOC single point with band energies (12 atoms, 150 k-points, bands at 14 k-points): 7 s on 16 vCPUs (AMD EPYC).", "Together these used 34 vCPU-minutes."]}}